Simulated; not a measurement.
{"formula": "Nb9O21(PO4)", "space_group": "I-4", "property": "band gap", "method": {"name": "HSE06, without phonons or spin–orbit coupling, but for the values that name the coupling", "program": "dft", "known_error": "In our tests on 25 oxides of early transition metals to which it gave 2 to 4 eV, HSE06 missed the measured gap, mostly an edge of absorption, by 0.4 eV on average, and was usually too wide."}, "notes": ["HSE06's band edges were sought on its k-mesh, at points where the ground state's bands lie at or near their edges, and where its own levels pointed to a narrower gap. So a place that symmetry doesn't fix is usually taken from those bands, and is only rough.", "Coordinates of k are in the reciprocal axes of the conventional cell."], "values": {"band_gap_eV": 3.69, "gap_type": "indirect", "valence_top_at": "zone-boundary point k = (0.5, 0.5, 0.5)", "conduction_bottom_at": "zone-boundary point k = (0.5, 0.5, 0)", "least_direct_gap_eV": 3.88, "least_direct_gap_at": "near k = (1, 0, 0.42)", "band_gap_with_spin_orbit_eV": 3.69}, "structure": {"cell": {"a": 15.671, "c": 3.823}, "sites": [["Nb", "2a", 0, 0, 0], ["Nb", "8g", 0.1093, 0.2181, -0.0068], ["Nb", "8g", 0.1131, 0.6709, -0.0036], ["P", "2c", 0, 0.5, 0.25], ["O", "2b", 0, 0, 0.5], ["O", "8g", 0.0106, 0.7198, -0.0097], ["O", "8g", 0.0508, 0.4352, 0.469], ["O", "8g", 0.053, 0.116, -0.0023], ["O", "8g", 0.1128, 0.252, 0.4912], ["O", "8g", 0.1554, 0.3553, -0.0095], ["O", "8g", 0.1753, 0.7799, 0.0175]], "relaxed_in": "r²SCAN", "starting_structure": "a measured one from the Crystallography Open Database"}, "ground_state": {"method": "r²SCAN", "program": "dft", "energy_above_hull_meV_per_atom": 0, "band_gap_eV": 2.7, "magnetic_order": "none"}, "notes_on_the_results": {"notes": ["Spin–orbit coupling doesn't change the gap in r²SCAN on this structure, and so is taken not to change HSE06's."]}, "run_times": {"this_property": ["HSE06 single point with band energies (35 atoms, 24 k-points, bands at 4 k-points): 96 s on 16 vCPUs (AMD EPYC).", "r²SCAN+SOC single point with band energies (35 atoms, 24 k-points, with a search for the band edges over many further k-points): 1.7 min on 16 vCPUs (AMD EPYC).", "Together these used 53 vCPU-minutes.", "Of these, the runs added for a study of the band edges with spin–orbit coupling (methods run: r²SCAN+SOC) used 27 vCPU-minutes.", "A calculation may also rest on runs that weren't added for it."]}}